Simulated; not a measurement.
{"formula": "NiAsTe", "space_group": "P2_1/c", "property": "band gap", "method": {"name": "HSE06, without phonons or spin–orbit coupling", "program": "dft", "known_error": "In our tests HSE06 closed several narrow gaps, of up to 0.3 eV, and an optical one of 0.75 eV. A zero can also be false where the real crystal has a lower symmetry."}, "notes": ["The calculation keeps the crystal's symmetry, so it could miss a gap that needs orbitals or charges to order, or atoms to pair."], "structure": {"cell": {"a": 6.338, "b": 6.064, "c": 6.32, "beta": 105.99}, "sites": [["Ni", "4e", 0.234, 0.0137, 0.2475], ["As", "4e", 0.1314, 0.1347, 0.8677], ["Te", "4e", 0.3491, 0.6281, 0.152]], "relaxed_in": "r²SCAN", "starting_structure": "a calculated one from the Alexandria database"}, "values": {"band_gap_eV": 0.0, "band_gap_with_spin_orbit_eV": null}, "ground_state": {"method": "r²SCAN", "program": "dft", "energy_above_hull_meV_per_atom": 47, "band_gap_eV": 0.0, "band_gap_with_spin_orbit_eV": 0.0, "magnetic_order": "none"}, "notes_on_the_results": {"notes": ["HSE06 with spin–orbit coupling wasn't run, since so plain a metal would have no gap with it either."]}, "run_times": {"this_property": ["HSE06 single point with band energies (12 atoms, 72 k-points, bands at 11 k-points): 54 s on 16 vCPUs (Intel Xeon).", "HSE06 single point (12 atoms, 72 k-points): 21 s on 16 vCPUs (AMD EPYC).", "Together these used 20 vCPU-minutes."]}}